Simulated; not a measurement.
{"formula": "PdHfF6", "space_group": "Fm-3m", "property": "electronic permittivity and Born charges", "method": {"name": "HSE06 perturbation theory, with the ions held, on the structure from r²SCAN, in its magnetic order and averaged over that order's domains", "program": "dft", "known_error": "In our tests of HSE06 on 15 magnetic insulators, beside four in which it gave no value or didn't finish, the electronic permittivity was typically 6% from the measured one, and no crystal's mean error was much over 10%, except in two compounds of Eu, whose values were 20 and 51% too high, but no tested crystal had a moment on a 4d or 5d metal."}, "notes": ["The indices and the reflectance, at normal incidence, hold well below the gap and above the vibrations, and the polarisability is by Clausius and Mossotti's relation.", "Tensors have x along a and y in the plane of a and b, and a Born tensor is that of the atom at its site's listed position, with a row for each direction of the field.", "The values leave out spin–orbit coupling.", "The remaining notes are on the crystal's structure and ground state.", "With spin–orbit coupling a gap in r²SCAN is usually too narrow, so it needn't be nearer the real one than the gap without.", "r²SCAN can choose the wrong magnetic order, or give one to a crystal that really has none."], "caution": "Some of these results are doubtful; see the notes after them.", "values": {"electronic_permittivity": 2.16, "refractive_index": 1.47, "principal_refractive_indices": [1.471, 1.471, 1.471], "birefringence": 0.0, "reflectance_below_the_gap": 0.036, "electronic_polarisability_Å3_per_formula_unit": 9.62, "electronic_permittivity_tensor": [[2.16, 0, 0], [0, 2.16, 0], [0, 0, 2.16]], "born_charges_e": [{"site": "Pd", "mean": 2.57}, {"site": "Hf", "mean": 4.96}, {"site": "F", "mean": -1.26, "tensor": [[-2.62, 0, 0], [0, -0.58, 0], [0, 0, -0.58]]}]}, "structure": {"cell": {"a": 8.324}, "sites": [["Pd", "4a", 0, 0, 0], ["Hf", "4b", 0.5, 0.5, 0.5], ["F", "24e", 0.26, 0, 0]], "relaxed_in": "r²SCAN", "starting_structure": "a calculated one from the Open Quantum Materials Database"}, "ground_state": {"method": "r²SCAN", "program": "dft", "energy_above_hull_meV_per_atom": 44, "magnetic_order": "antiferromagnetic"}, "notes_on_the_results": {"notes": ["The structure's stability wasn't tested in HSE06. In r²SCAN a vibration at Γ is imaginary, at 34i cm⁻¹.", "The remaining notes are on the crystal's structure and ground state.", "Another structure of this formula, one built by analogy in space group R-3, lies 8 meV per atom below the crystal.", "Without a U, the gap in r²SCAN of a compound with moments on an open d shell can be several times too narrow."]}, "run_times": {"this_property": ["HSE06 single point (16 atoms, 25 k-points, spin-polarised): 24 s on 16 vCPUs (AMD EPYC).", "HSE06 DFPT permittivity and Born charges with their ground state (16 atoms, 25 k-points, further k-points of its own for the field's response, spin-polarised): 4.0 min on 32 vCPUs (AMD EPYC).", "Together these used 2.3 vCPU-hours."]}}